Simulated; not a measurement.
{"formula": "Gd2In", "space_group": "P6_3/mmc", "property": "electric field gradients and quadrupole couplings", "method": {"name": "r²SCAN", "program": "dft", "known_error": "In our tests on 74 crystals, none a known magnet or with a U, 83 quadrupole couplings lay typically 10% from the measured ones, but small ones can be far off, and in four salts with nearly degenerate d orbitals Fe's Mössbauer splittings were mostly 1.6 to 3 times too large."}, "notes": ["The gradients are for atoms at rest. Vzz is the tensor's principal value of largest size. A coupling is the size of eQVzz/h, for the isotope's tabulated quadrupole moment Q (Stone, IAEA, INDC(NDS)-0833, 2021). A site's number counts its element's sites in the structure's order.", "Spin–orbit coupling is left out, which can move the gradients at and beside Gd and In. In our tests it moved some heavy elements' by next to nothing, and Bi's in Bi₂Se₃ by over half.", "The gradient at Gd1 and Gd2 is less sure than the known error says: in our tests on three metals, Gd's was 0.4 to 1.6 times the measured one.", "The gradients are those of the magnetic state, whose order, uneven filling of the orbitals or slight distortion can give a site a gradient or an asymmetry that the structure's symmetry forbids. Where it makes a site's atoms differ, the largest is given. An NQR line leaves out the hyperfine field of that order, which would split it.", "The remaining notes are on the crystal's structure and ground state.", "r²SCAN can choose the wrong magnetic order in a metal."], "caution": "Some of these results are doubtful; see the notes after them.", "values": {"sites": {"Gd1": {"Vzz_1e21_V_per_m2": 2.55, "asymmetry": 0.0, "isotope": "155Gd", "quadrupole_coupling_size_MHz": 78.2, "highest_NQR_line_MHz": 39.1}, "Gd2": {"Vzz_1e21_V_per_m2": 2.13, "asymmetry": 0.0, "isotope": "155Gd", "quadrupole_coupling_size_MHz": 65.4, "highest_NQR_line_MHz": 32.7}, "In": {"Vzz_1e21_V_per_m2": 1.74, "asymmetry": 0.0, "Vzz_axis": "along c (towards a neighbouring Gd)", "isotope": "115In", "quadrupole_coupling_size_MHz": 32.5, "highest_NQR_line_MHz": 5.41}}}, "structure": {"cell": {"a": 5.438, "c": 6.762}, "sites": [["Gd", "2a", 0, 0, 0], ["Gd", "2c", "1/3", "2/3", 0.25], ["In", "2d", "1/3", "2/3", 0.75]], "relaxed_in": "r²SCAN", "starting_structure": "a measured one from the Crystallography Open Database"}, "ground_state": {"method": "r²SCAN", "program": "dft", "energy_above_hull_meV_per_atom": 0, "magnetic_order": "ferromagnetic", "kind_of_order_is_decided_in_this_method": false}, "notes_on_the_results": {"notes": ["By Löwdin's projections, In's p orbital along the axis of Vzz holds 0.86 electrons, and the two across it 0.87 each on average. These counts move charge from anions to cations, so they compare only between sites with like neighbours, and to about 0.03 electron. In our tests an imbalance of under 0.2 electron followed the gradient poorly.", "At Gd1 and Gd2, a coarser mesh of k-points may change the gradient by up to a quarter, or by 0.04 × 10²¹ V/m² where it is small.", "The remaining notes are on the crystal's structure and ground state.", "The magnetic order is undecided, since the lowest states are too close to rank with confidence."]}, "run_times": {"this_property": ["r²SCAN single point with electric field gradients, 2 runs (6 atoms, spin-polarised): 36 s (1,440 k-points) and 47 s (2,700 k-points) on 16 vCPUs (AMD EPYC).", "r²SCAN single point (6 atoms, 1,152 k-points, spin-polarised): 94 s on 4 vCPUs (AMD EPYC).", "Together these used 28 vCPU-minutes."]}}